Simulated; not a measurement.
{"formula": "WIr2", "space_group": "Pnma", "property": "relaxed structure and formation energy", "method": {"name": "r²SCAN", "program": "dft", "known_error": "On alloys and other crystals with few anions or none in our tests, it missed measured formation enthalpies by 0.05 eV per atom and volumes by 1.5% on average. Its competing phases and elements may have used any of our builds. Put on one zero, their energies agreed within 0.13 meV per atom in nine of ten, but about one magnetic run in fifty ended in another state."}, "notes": ["A learned potential took the relaxation's first steps, and DFT finished it. No distortion of lower symmetry was looked for, except any that an order of spins or orbitals brings, so the crystal may be unstable against one.", "The values with spin–orbit coupling rest on a further run, with no atom moved. All the others leave it out.", "The hull is built from a list of measured and predicted phases of these elements, in the same method. Most of those were relaxed by a learned potential and then loosely by DFT, which in a few left the potential's cell as it was.", "In our tests the cohesive energies of 22 transition metals missed by 0.4 eV per atom on average, and a compound carries its elements' errors in proportion.", "The states at the Fermi level are averaged over about 0.1 eV.", "A label such as Ir1 counts that element's sites, in the structure's order.", "The formation energy is relative to bcc W and fcc Ir.", "Our list of phases has no other structure of this formula, so none was compared."], "values": {"formation_energy_eV_per_atom": -0.367, "energy_above_hull_meV_per_atom": 0, "cohesive_energy_eV_per_atom": 7.77, "band_gap_eV": 0.0, "states_at_fermi_level_per_eV_per_atom": 0.25, "unenhanced_sommerfeld_coefficient_mJ_per_K2_per_mol_of_atoms": 0.58, "density_g_per_cm3": 21.5, "volume_Å3_per_atom": 14.63, "magnetic_order": "none", "formation_energy_with_spin_orbit_eV_per_atom": -0.362, "band_gap_with_spin_orbit_eV": 0.0, "states_at_fermi_level_with_spin_orbit_per_eV_per_atom": 0.21, "dimensions_of_bonding": 3, "is_polar": false, "nearest_neighbours_Å": {"W–Ir": 2.69}, "neighbours": {"W": "10 Ir at 2.69 to 2.81 Å and 2 W at 2.86 Å [anticuboctahedron]", "Ir1": "5 W (2 at 2.70, 2 at 2.74 and 1 at 2.75 Å) and 7 Ir at 2.72 to 2.86 Å [anticuboctahedron]", "Ir2": "5 W at 2.69 to 2.81 Å and 7 Ir at 2.71 to 2.86 Å [anticuboctahedron]"}, "lowest_mixture_of_other_formulas": [{"formula": "WIr3", "space_group": "P6_3/mmc", "share_of_atoms": 0.667, "formation_energy_eV_per_atom": -0.367, "structure_is_from": "the Materials Project"}, {"formula": "WIr", "space_group": "Pmma", "share_of_atoms": 0.333, "formation_energy_eV_per_atom": -0.301, "structure_is_from": "the Materials Project"}], "energy_above_that_mixture_meV_per_atom": -22}, "structure": {"cell": {"a": 4.801, "b": 4.381, "c": 8.346}, "sites": [["W", "4c", 0.1703, 0.25, 0.1569], ["Ir", "4c", 0.1571, 0.25, 0.8281], ["Ir", "4c", 0.1666, 0.25, 0.4932]], "relaxed_in": "r²SCAN", "before_relaxation": {"source": "a calculated one from the Alexandria database", "space_group": "Pnma", "cell": {"a": 4.835, "b": 4.411, "c": 8.405}, "sites": [["W", "4c", 0.1709, 0.25, 0.1574], ["Ir", "4c", 0.1578, 0.25, 0.8284], ["Ir", "4c", 0.1667, 0.25, 0.4935]]}}, "notes_on_the_results": {"notes": ["The relaxed crystal is itself among the listed phases, one from Alexandria.", "No lower state came from starting with parallel spins.", "It has no gap, as the valence and conduction bands overlap, by at least 0.52 eV.", "With spin–orbit coupling it has no gap, as the valence and conduction bands overlap by at least 0.39 eV. Without it there is none, as they overlap by at least 0.52 eV. The two overlaps come from different k-points, so a change in them needn't all be the coupling's."]}, "run_times": {"relaxation_and_ground_state": ["The learned potential PET-MAD, first guess at the structure, which DFT may not use (12 atoms): 11 s on 4 vCPUs (Intel Xeon).", "r²SCAN single point, 5 runs (12 atoms): from 15 s (180 k-points, light settings) to 38 s (500 k-points) on 4 vCPUs, summing to 1.9 min.", "r²SCAN relaxation, 2 runs (12 atoms): 18 s (216 k-points, 6 steps) and 30 s (500 k-points, 4 steps) on 4 vCPUs.", "r²SCAN single point with band energies, 3 runs (12 atoms, 252 k-points): from 17 s (bands at 65 k-points) to 23 s (bands at 17 k-points) on 4 vCPUs, summing to 62 s.", "r²SCAN single point with band energies (12 atoms, 252 k-points, bands at 707 k-points): 17 s on 16 vCPUs (AMD EPYC).", "r²SCAN single point with density of states (12 atoms, 108 k-points, 864-point k-mesh for the density of states): 22 s on 4 vCPUs (Intel Xeon 6975P-C).", "r²SCAN+SOC single point with density of states (12 atoms, 108 k-points, 864-point k-mesh for the density of states): 1.8 min on 4 vCPUs (Intel Xeon 6975P-C).", "r²SCAN+SOC single point with band energies (12 atoms, 108 k-points, bands at 16 k-points): 81 s on 4 vCPUs (Intel Xeon Platinum 8488C).", "Together these used 34 vCPU-minutes."]}}